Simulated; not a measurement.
{"formula": "Lu2TiO5", "space_group": "Cmcm", "property": "lattice thermal conductivity", "of": {"temperature_K": 300}, "method": {"name": "harmonic phonons by finite displacements in r²SCAN", "program": "Our DFT code for the forces and phonopy 4.13 for the interpolation, with our own scripts for the force constants and sums", "known_error": "In our tests of r²SCAN, 11 of 136 crystals with a measured structure had an imaginary mode, and in 7 crystals whose lowest mode was at 20i to 73i cm⁻¹, VASP's lay within 9 cm⁻¹ of it."}, "notes": ["Wavevectors q are in the reciprocal axes of the conventional cell. After ≡ comes the shortest equivalent one.", "The remaining notes are on the crystal's structure and ground state.", "In a wide-gap oxide of Ti, V, Nb, Ta, Mo or W, the gap in r²SCAN is typically 0 to 15% below the measured edge of absorption, by our tests."], "caution": "Some of these results are doubtful; see the notes after them.", "values": {"conductivity_W_per_m_K": null}, "structure": {"cell": {"a": 4.001, "b": 10.754, "c": 10.31}, "sites": [["Lu", "8f", 0, 0.1428, 0.0691], ["Ti", "4c", 0, 0.8278, 0.25], ["O", "4c", 0, 0.2734, 0.25], ["O", "8f", 0, 0.0501, 0.6226], ["O", "8f", 0, 0.292, 0.5904]], "relaxed_in": "r²SCAN", "starting_structure": "a calculated one from the Materials Project"}, "ground_state": {"method": "r²SCAN", "program": "our DFT code", "energy_above_hull_meV_per_atom": 64, "magnetic_order": "none"}, "notes_on_the_results": {"notes": ["No conductivity was calculated, since the Boltzmann equation needs every phonon to be real.", "There are imaginary modes at 4 of the 6 wavevectors that were calculated. The lowest calculated mode is 106i cm⁻¹ at the zone-boundary point q = (1, 0, 0) ≡ (0, 1, 0). It has 81% of its kinetic energy on Ti and 12% on O, and moves the atoms mostly along a. Ti moves furthest. So the crystal would distort at 0 K, unless zero-point motion prevents it. Heat can make such a structure stable, which harmonic phonons can't show.", "The remaining notes are on the crystal's structure and ground state.", "The crystal lies 64 meV per atom above another structure of this formula, one from the Materials Project in space group Pnma."]}, "run_times": {"this_property": ["Our DFT code, r²SCAN single point, 17 runs (16 atoms, 64 k-points): 21 to 34 s each on 4 vCPUs (AMD EPYC), summing to 7.5 min.", "Our DFT code, r²SCAN single point, 49 runs (32 atoms, 32 k-points): 14 to 26 s each on 16 vCPUs (AMD EPYC), summing to 16 min.", "Our DFT code, r²SCAN DFPT permittivity and Born charges with their ground state (16 atoms, 48 k-points, further k-points of its own for the field's response): 45 s on 4 vCPUs (Intel Xeon Platinum 8488C).", "phonopy, phonon spectrum and thermal properties from given force constants (16 atoms): 6 s on 4 vCPUs (AMD EPYC).", "phonopy, phonon density of states from given force constants (16 atoms): 3 s on 4 vCPUs (AMD EPYC).", "Together these used 4.7 vCPU-hours."]}}